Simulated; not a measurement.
{"formula": "RbK2CdF5", "space_group": "Immm", "property": "relaxed structure and formation energy", "method": {"name": "r²SCAN", "program": "dft", "known_error": "On oxides and halides in our tests, it missed measured formation enthalpies by 0.07 eV per atom and volumes by 1% on average. Its competing phases and elements may have used any of our builds. Put on one zero, their energies agreed within 0.13 meV per atom in nine of ten, but about one magnetic run in fifty ended in another state."}, "notes": ["A learned potential took the relaxation's first steps, and DFT finished it. No distortion of lower symmetry was looked for, except any that an order of spins or orbitals brings, so the crystal may be unstable against one.", "The hull is built from a list of measured and predicted phases of these elements, in the same method. Most of those were relaxed by a learned potential and then loosely by DFT, which in a few left the potential's cell as it was.", "A label such as F1 counts that element's sites, in the structure's order.", "The formation energy is relative to bcc Rb, bcc K, hcp Cd and F₂ molecules.", "Our list of phases has no other structure of this formula, so none was compared.", "The gap of a halide in r²SCAN is typically 25 to 35% too narrow, by our tests."], "values": {"formation_energy_eV_per_atom": -2.787, "energy_above_hull_meV_per_atom": 21, "cohesive_energy_eV_per_atom": 3.67, "band_gap_eV": 4.95, "gap_is_direct": false, "least_direct_gap_eV": 5.19, "density_g_per_cm3": 3.63, "volume_Å3_per_atom": 18.88, "magnetic_order": "none", "dimensions_of_bonding": 3, "is_polar": false, "nearest_neighbours_Å": {"Cd–F": 2.16, "K–F": 2.56, "Rb–F": 3.13}, "neighbours": {"Rb": "10 F (2 at 3.13 and 8 at 3.15 Å)", "K": "7 F (2 at 2.56, 1 at 2.66 and 4 at 2.83 Å)", "Cd": "6 F (2 at 2.16 and 4 at 2.23 Å) [CdF₆ octahedron, angles 86 to 94°]", "F1": "2 Cd at 2.16 Å (180° apart), 2 K at 2.66 Å and 2 Rb at 3.13 Å", "F2": "1 Cd at 2.23 Å, 3 K (1 at 2.56 and 2 at 2.83 Å) and 2 Rb at 3.15 Å"}, "shortest_distances_of_other_pairs_Å": {"K–Cd": 3.43, "Rb–Cd": 3.8, "K–K": 3.92}, "lowest_mixture_of_other_formulas": [{"formula": "RbCdF3", "space_group": "Pm-3m", "share_of_atoms": 0.556, "formation_energy_eV_per_atom": -2.712, "structure_is_from": "the Materials Project"}, {"formula": "KF", "space_group": "Fm-3m", "share_of_atoms": 0.444, "formation_energy_eV_per_atom": -2.929, "structure_is_from": "the Materials Project"}], "energy_above_that_mixture_meV_per_atom": 21}, "structure": {"cell": {"a": 4.318, "b": 6.257, "c": 12.578}, "sites": [["Rb", "2a", 0, 0, 0], ["K", "4j", 0.5, 0, 0.2882], ["Cd", "2c", 0.5, 0.5, 0], ["F", "2d", 0.5, 0, 0.5], ["F", "8l", 0, 0.2421, 0.3701]], "relaxed_in": "r²SCAN", "before_relaxation": {"source": "a calculated one from the Alexandria database", "space_group": "Immm", "cell": {"a": 4.396, "b": 6.407, "c": 12.776}, "sites": [["Rb", "2a", 0, 0, 0], ["K", "4j", 0.5, 0, 0.2866], ["Cd", "2c", 0.5, 0.5, 0], ["F", "2d", 0.5, 0, 0.5], ["F", "8l", 0, 0.2412, 0.37]]}}, "notes_on_the_results": {"notes": ["Through its 6 F, Cd shares corners with 2 Cd (Cd–F–Cd 180°). That count leaves out Rb and K.", "No moments survive from a start with parallel spins.", "The band gap is indirect, from the zone-boundary point k = (0.5, 0.5, 0) to Γ. The least direct gap lies at Γ. Here k is in the reciprocal axes of the conventional cell."]}, "run_times": {"relaxation_and_ground_state": ["The learned potential PET-MAD, first guess at the structure, which DFT may not use (9 atoms): 10 s on 4 vCPUs (Intel Xeon).", "r²SCAN single point, 2 runs (9 atoms): 13 s (240 k-points) and 20 s (72 k-points, spin-polarised) on 4 vCPUs (Intel Xeon).", "r²SCAN relaxation (9 atoms, 72 k-points, 5 steps): 9 s on 4 vCPUs (Intel Xeon).", "r²SCAN single point with band energies, 2 runs (9 atoms, 72 k-points): 15 s (bands at 79 k-points) and 19 s (bands at 17 k-points) on 4 vCPUs (Intel Xeon).", "Together these used 5.7 vCPU-minutes."]}}